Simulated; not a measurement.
{"formula": "InAs", "space_group": "F-43m", "property": "core-level shift in X-ray photoemission", "of": {"line": "In 3d", "reference": "indium, in space group 139"}, "method": {"name": "r²SCAN without spin–orbit coupling, with a core electron taken out of one atom in a supercell of 32 atoms, and the valence electrons relaxed (ΔSCF). Our own script subtracts the reference crystal's result", "program": "VASP 6.6.1, with our DFT code and pydefect 0.10.1 for a charged supercell's images", "known_error": "In our tests on 31 lines of mostly covalent crystals with a gap and no oxygen or halogen, it missed the measured shifts by 0.3 eV on average, usually too high, and by about 0.9 in diamond, AlN and ZnS, while in ionic oxides most shifts were about 1 eV too high."}, "notes": ["The hole leaves the supercell charged. The screening part includes a correction of +0.16 eV for its periodic images, with the electrons' permittivity of 13.8 that our DFT code gives in r²SCAN.", "Counted from the valence band's top, as the known error's measurements of such crystals are too, a shift tells as much of that top as of the atom's charge. Counted from the Fermi level, as most spectra are, the line would lie higher by up to that top's real distance from the conduction band. The top is r²SCAN's, whose error differs between kinds of state, so a small shift between two crystals with unlike tops may be the functional's.", "A positive shift is a higher binding energy than the reference's. The initial-state part is from the level's depth in the ground state, and the screening part is positive where the hole is screened less well than in the reference. Satellites, vibrations and surfaces are left out.", "The level's depth is from the crystal's own cell, and the screening part from two runs of the supercell with the same settings, with the hole and without. There the hole's atom is a species of its own, and the others may have softer PAW files.", "The reference was calculated at its measured structure."], "caution": "The crystal's structure or ground state is in some doubt; see the notes after the results.", "values": {"binding_energy_from_the_valence_band_top_eV": 443.91, "binding_energy_shift_eV": 0.01, "initial_state_part_eV": -0.48, "screening_part_eV": 0.49, "counted_from": "the valence band's top", "reference_counted_from": "the Fermi level"}, "structure": {"cell": {"a": 6.082}, "sites": [["In", "4a", 0, 0, 0], ["As", "4c", 0.25, 0.25, 0.25]], "relaxed_in": "r²SCAN+rVV10", "starting_structure": "a measured one from the Crystallography Open Database"}, "ground_state": {"method": "r²SCAN+rVV10", "program": "our DFT code", "energy_above_hull_meV_per_atom": 0, "magnetic_order": "none"}, "notes_on_the_results": {"notes": ["The remaining notes are on the crystal's structure and ground state.", "In r²SCAN+rVV10, a gap as narrow as this crystal's is often half the real one, or less."]}, "run_times": {"this_property": ["Our DFT code, r²SCAN DFPT permittivity and Born charges with their ground state (2 atoms, 8×8×8 k-mesh, 14×14×14 k-mesh for the density and further k-points of its own for the field's response): 28 s on 4 vCPUs (Intel Xeon).", "pydefect, image-charge correction: 3 s on 4 vCPUs (AMD EPYC).", "Its runs, timed or not, include those on its reference."]}}